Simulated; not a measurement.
{"formula": "PbC12N4H10Cl2", "space_group": "P-1", "property": "one free layer's structure and bands, and the energy to peel it off the crystal", "method": {"name": "r²SCAN+rVV10, with HSE06 for the gap that is marked so", "program": "dft", "known_error": "In our tests its exfoliation energies lay within the wide scatter of measurements for three crystals and 35% under the one measurement for a fourth, the gaps of 11 monolayers were on average a fifth narrower than tunnelling spectra give on a substrate (which itself narrows them), and the ionisation energies of three dichalcogenides were within 0.15 eV of the usual values on a substrate, so that with the narrow gaps their affinities came out 0.4 to 0.6 eV too large, while wide-gap BN's ionisation energy was 1.5 eV too small. Those tests were all without HSE06."}, "notes": ["Here k is in the reciprocal vectors of the layer's cell.", "The layer's other figures leave out spin–orbit coupling.", "The shortest contact between the crystal's layers is H–H.", "The layer was relaxed with about 14 Å of vacuum between its images, keeping its symmetry, and wasn't tested for distortions or unstable vibrations. Its cell is converged to about 0.3% by its stress, with any steps made between relaxations in fixed cells.", "The space group and the ground state are the bulk crystal's, as are the sizes of the errors in the later notes, though their warnings about the method hold for the layer too.", "The remaining notes are on the crystal's structure and ground state.", "Without spin–orbit coupling, the gap in r²SCAN+rVV10 of a halide of Tl or Pb is typically about 10% too narrow."], "caution": "Some of these results are doubtful; see the notes after them.", "values": {"exfoliation_energy_meV_per_Å2": 13.9, "exfoliation_energy_meV_per_atom": 31, "layer_band_gap_eV": 1.04, "layer_gap_is_direct": false, "layer_least_direct_gap_eV": 1.15, "layer_valence_top_at": "a point near k = (0.22, −0.26)", "layer_conduction_bottom_at": "Γ", "layer_band_gap_hse06_eV": 1.8, "layer_band_gap_with_spin_orbit_eV": 1.02, "layer_ionisation_energy_eV": 5.33, "layer_electron_affinity_eV": 4.29, "layer_magnetic_order": "none", "layer_thickness_between_outermost_nuclei_Å": 4.55, "layer_strain_when_freed_percent": {"least": -4.4, "greatest": 3.1}, "layer_spacing_in_the_crystal_Å": 5.54, "shortest_contact_between_layers_Å": 2.52}, "structure": {"free_layer": {"layer_group_in_its_standard_setting": "p-1", "cell": {"a": 4.013, "b": 16.039, "gamma": 88.86}, "columns": ["element", "x", "y", "height_Å"], "atoms": [["Pb", 0.0, 0.0, 0.0], ["C", 0.9723, 0.7097, -1.359], ["C", 0.0427, 0.793, -1.152], ["C", 0.211, 0.2079, -0.914], ["C", 0.2926, 0.2909, -0.791], ["C", 0.7167, 0.5797, -0.603], ["C", 0.7996, 0.6664, -0.375], ["C", 0.2004, 0.3336, 0.375], ["C", 0.2833, 0.4203, 0.603], ["C", 0.7074, 0.7091, 0.791], ["C", 0.789, 0.7921, 0.914], ["C", 0.9573, 0.207, 1.152], ["C", 0.0277, 0.2903, 1.359], ["N", 0.4747, 0.4594, -0.203], ["N", 0.9535, 0.8333, -0.037], ["N", 0.0465, 0.1667, 0.037], ["N", 0.5253, 0.5406, 0.203], ["H", 0.0489, 0.679, -2.277], ["H", 0.1743, 0.8294, -1.893], ["H", 0.2814, 0.1716, -1.79], ["H", 0.4274, 0.3224, -1.573], ["H", 0.8175, 0.5485, -1.491], ["H", 0.1825, 0.4515, 1.491], ["H", 0.5726, 0.6776, 1.573], ["H", 0.7186, 0.8284, 1.79], ["H", 0.8257, 0.1706, 1.893], ["H", 0.9511, 0.321, 2.277], ["Cl", 0.4977, 0.993, -2.031], ["Cl", 0.5023, 0.007, 2.031]], "relaxed_in": "r²SCAN+rVV10"}, "bulk_crystal": {"cell": {"a": 4.014, "b": 8.847, "c": 10.913, "alpha": 110.56, "beta": 94.69, "gamma": 90.06}, "sites": [["Pb", "1a", 0, 0, 0], ["C", "2i", 0.0352, 0.4098, 0.803], ["C", "2i", 0.0889, 0.3062, 0.8722], ["C", "2i", 0.1731, 0.6421, 0.3138], ["C", "2i", 0.243, 0.5303, 0.383], ["C", "2i", 0.2426, 0.8948, 0.2823], ["C", "2i", 0.312, 0.7992, 0.3574], ["N", "2i", 0.0476, 0.8429, 0.1688], ["N", "2i", 0.4836, 0.5612, 0.4743], ["H", "2i", 0.0927, 0.4183, 0.3524], ["H", "2i", 0.1519, 0.5298, 0.8387], ["H", "2i", 0.2478, 0.3424, 0.964], ["H", "2i", 0.3485, 0.0167, 0.3112], ["H", "2i", 0.475, 0.8431, 0.4476], ["Cl", "2i", 0.4677, 0.7859, 0.8453]], "relaxed_in": "r²SCAN+rVV10", "starting_structure": "a measured one from the Crystallography Open Database"}}, "ground_state": {"method": "r²SCAN+rVV10", "program": "dft", "energy_above_hull_meV_per_atom": 258, "magnetic_order": "none"}, "notes_on_the_results": {"notes": ["Where the edges lie is less sure than the gap, since other valleys may come close.", "In HSE06, by the DFT code, at the same positions and without spin–orbit coupling, the layer's gap is 1.80 eV, indirect by 0.12 eV. The crystal's gap in HSE06 is 2.81 eV.", "In the DFT code's r²SCAN+rVV10, the layer's gap is 1.02 eV with spin–orbit coupling and 1.03 eV without."]}, "run_times": {"this_property": ["r²SCAN+rVV10 single point, 14 runs (29 atoms): from 7 s (6 k-points, cell with vacuum) to 12 s (60 k-points) on 16 vCPUs (AMD EPYC), summing to 2.2 min.", "r²SCAN+rVV10 relaxation in a fixed cell, 12 runs (29 atoms): from 12 s (12 k-points, cell with vacuum, 5 steps) to 29 s (12 k-points, cell with vacuum, 11 steps) on 16 vCPUs (AMD EPYC), summing to 4.3 min.", "r²SCAN+rVV10 single point with band energies, 6 runs (29 atoms, cell with vacuum): from 12 s (8 k-points, bands at 43 k-points) to 30 s (8 k-points, bands at 74 k-points) on 16 vCPUs (AMD EPYC), summing to 2.0 min.", "HSE06 single point with band energies (29 atoms, 4 k-points, bands at 2 k-points, cell with vacuum): 30 s on 32 vCPUs (AMD EPYC).", "HSE06 single point with band energies (29 atoms, 30 k-points, bands at 3 k-points): 23 s on 16 vCPUs (AMD EPYC).", "r²SCAN+rVV10+SOC single point with band energies (29 atoms, 6 k-points, bands at 16 k-points, cell with vacuum): 24 s on 16 vCPUs (AMD EPYC).", "Together these used 2.8 vCPU-hours."]}}